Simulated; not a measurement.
{"formula": "K6CuF12", "space_group": "R-3", "property": "electric field gradients and quadrupole couplings", "method": {"name": "r²SCAN", "program": "dft", "known_error": "In our tests on 74 crystals, none a known magnet or with a U, 83 quadrupole couplings lay typically 10% from the measured ones, but small ones can be far off, and in four salts with nearly degenerate d orbitals Fe's Mössbauer splittings were mostly 1.6 to 3 times too large."}, "notes": ["The gradients are for atoms at rest. Vzz is the tensor's principal value of largest size. A coupling is the size of eQVzz/h, for the isotope's tabulated quadrupole moment Q (Stone, IAEA, INDC(NDS)-0833, 2021). A site's number counts its element's sites in the structure's order.", "The gradients are those of the magnetic state, whose order, uneven filling of the orbitals or slight distortion can give a site a gradient or an asymmetry that the structure's symmetry forbids. Where it makes a site's atoms differ, the largest is given. An NQR line leaves out the hyperfine field of that order, which would split it.", "The remaining notes are on the crystal's structure and ground state.", "r²SCAN can choose the wrong magnetic order, or give one to a crystal that really has none."], "caution": "Some of these results are doubtful; see the notes after them.", "structure": {"cell": {"a": 10.778, "c": 10.213}, "sites": [["K", "18f", 0.0574, 0.486, 0.3292], ["Cu", "3a", 0, 0, 0], ["F", "18f", 0.0328, 0.1606, 0.8959], ["F", "18f", 0.0668, 0.4938, 0.0618]], "relaxed_in": "r²SCAN", "starting_structure": "a calculated one from the Alexandria database"}, "values": {"sites": {"K": {"Vzz_1e21_V_per_m2": -1.64, "asymmetry": 0.83, "isotope": "39K", "quadrupole_coupling_size_MHz": 2.39, "highest_NQR_line_MHz": 1.33}, "Cu": {"Vzz_1e21_V_per_m2": -0.112, "asymmetry": 0.0, "Vzz_axis": "along c", "isotope": "63Cu", "quadrupole_coupling_size_MHz": 0.596, "highest_NQR_line_MHz": 0.298}, "F1": {"Vzz_1e21_V_per_m2": 12.5, "asymmetry": 0.05}, "F2": {"Vzz_1e21_V_per_m2": 25.9, "asymmetry": 0.06}}}, "ground_state": {"method": "r²SCAN", "program": "dft", "energy_above_hull_meV_per_atom": 47, "magnetic_order": "ferromagnetic"}, "notes_on_the_results": {"notes": ["By Löwdin's projections, Cu's d orbitals hold 8.77 electrons, and dxy + dx²−y² − (dxz + dyz)/2 − dz² is −0.02, with z along the axis of Vzz. These counts move charge from anions to cations, so they compare only between sites with like neighbours, and to about 0.03 electron. A positive imbalance makes Vzz more positive, but uneven p orbitals, which aren't counted, often outweigh it.", "Where the asymmetry is near 1, Vzz's sign and axis say little.", "The remaining notes are on the crystal's structure and ground state.", "Without a U, the gap in r²SCAN of a compound with moments on an open d shell can be several times too narrow."]}, "run_times": {"this_property": ["r²SCAN single point with electric field gradients (19 atoms, 128 k-points, spin-polarised): 34 s on 16 vCPUs (Intel Xeon).", "r²SCAN single point (19 atoms, 128 k-points, spin-polarised): 60 s on 16 vCPUs (Intel Xeon).", "Together these used 25 vCPU-minutes."]}}